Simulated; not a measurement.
{"fragment": "Ta(N(CH3)2)4", "formula": "TaC8H24N4", "face": "TaSi₂(10-12)", "about": "Part of a network of reactions for the thermal atomic layer deposition of TaSi2 on itself. The slab was cut from the crystal at rev-vdW-DF2's lattice (a = 4.800, c = 6.586 Å), and is 7.6 Å thick, with its lowest 52% of atoms held and Si outermost. In rev-vdW-DF2 it had the lowest surface energy of 24 endings of 6 low-index faces that aren't polar, each in its smallest cell, at chemical potentials midway between those of the film's equilibria with its two neighbouring solids. In rev-vdW-DF2's tests of this slab with Cl, CO and an adatom, a finer k-mesh than the energies' moved an energy of adsorption by up to 0.009 eV (0.6%), a wider cell (where the site was the same) by 0.01 eV (0.7%), and more held layers by 0.06 eV (3.8%), where the percentages are of those energies' mean size.", "method": "Plane-wave PAW DFT. rev-vdW-DF2 made the structures and vibrations, from starts that learned potentials proposed, and r²SCAN+rVV10, optB88-vdW and RPBE are single points on those structures. optB88-vdW is close kin to rev-vdW-DF2, so their agreement shows little, and RPBE has no dispersion, so it binds large fragments too weakly. A star marks what is adsorbed. Each fragment is alone in its cell on a clean face, where a film that grows is crowded and rough. Energies are electronic, with no zero-point energy unless they say so. The slab is Ta36Si80, with its lowest 60 atoms held, in a cell of 2.04 nm² by 25 Å, with a dipole correction. Its k-mesh is 2×2 shifted for structures and 2×2 shifted for energies, which are extrapolated from a Gaussian smearing of 0.2 eV. Each energy had a search for lower electronic states. rev-vdW-DF2's also tested for a magnet, and the other methods have spin only where it found one. Free molecules and solids were relaxed in rev-vdW-DF2 too, in cells and meshes of their own, and each method has one cutoff for them and the slab. Atoms count as bonded within 1.22 times the sum of their covalent radii plus 0.1 Å, and hollows of different stacking aren't told apart. Wavenumbers are with the slab held still, so by the reduced mass the stretch of a bond to one of its atoms is too low, by up to about half where that atom is much the lighter.", "search": "The learned potential PET-MAD relaxed 112 starts, which were made by docking it at random sites. It then tried 96 changes to the lowest. Another learned potential relaxed 144 more starts. DFT relaxed 4 of the proposed structures.", "known_errors": ["Against 9 binding energies of H, O and small molecules on Ru, Rh and Ir, derived from measurements, the mean absolute error was 0.33 eV (29% of the mean size) in rev-vdW-DF2, 0.49 (43%) in r²SCAN+rVV10, 0.33 (29%) in optB88-vdW and 0.29 (25%) in RPBE. In rev-vdW-DF2, all of them were too strong. RPBE's error is mostly that of NH₃ and two alkanes, which it binds too weakly or not at all. In rev-vdW-DF2, 7 differences between them of over 0.2 eV (0.61 on average) were 25% off, and 100% had the right sign. So rev-vdW-DF2 missed our pass mark (0.2 eV and 25%, with differences under 50% off and 85% right in sign). Trends between faces are barely tested. No measured case had a halogen, a precursor or a large ligand, or was on Mo or a compound.", "In all 26 whole reactions that were checked against tabulated enthalpies (of metal halides, carbonyls and RuO₄), all four methods put the way from the gaseous precursor to the film too far uphill, by a mean 1.6 to 1.9 eV a molecule (47% to 57% of the mean size). Their spread doesn't show this error, and how it's shared among the steps is unknown.", "A random 75 early fragments were searched again, about three times as hard and from another seed. In rev-vdW-DF2 that found a state over 0.1 eV lower (3% of a mean formation energy) in 6 of them, by at most 0.8 eV. The larger ones among them had had about 50 to 65 starts on PET-MAD, where later ones have 112."], "first_starts_that_became_something_else_on_PET-MAD": {"Ta(N(CH3)2)3* + N(CH3)2*": 14, "Ta(N(CH3)2)2* + 2 N(CH3)2*": 3}, "formation_energy_eV": {"reaction": "Ta(solid) + 8 CH4(g) + 4 NH3(g) → Ta(N(CH3)2)4* + 10 H2(g)", "rev-vdW-DF2": 4.87, "r²SCAN+rVV10": 5.51, "optB88-vdW": 4.45, "RPBE": 9.21, "range": "4.76 eV, 79% of their mean size (1.06 eV without RPBE)", "signs": "agree"}, "in_rev-vdW-DF2": {"bonded": "Ta to 2 Si and 1 Ta; N to 1 Si (×2)", "bonds_to_the_slab_Å": {"Ta1–Ta(s)": [2.88], "Ta1–Si(s)": [2.91, 2.94], "N6–Si(s)": [1.91], "N15–Si(s)": [1.89]}, "own_bonds_Å": {"Ta1–N6": 2.31, "C2–N6": 1.48, "N6–C7": 1.48, "Ta1–N15": 2.35, "C11–N15": 1.48, "N15–C16": 1.48, "Ta1–N24": 2.0, "C20–N24": 1.47, "N24–C25": 1.45, "Ta1–N33": 1.98, "C29–N33": 1.46, "N33–C34": 1.46}, "bader_charge_e": -0.46, "bader_charges_e": {"Ta1": 1.85, "C2": 0.29, "N6": -1.36, "C7": 0.3, "C11": 0.3, "N15": -1.37, "C16": 0.28, "C20": 0.32, "N24": -1.12, "C25": 0.33, "C29": 0.33, "N33": -1.13, "C34": 0.32}, "work_function_eV": {"clean": 4.95, "with_it": 3.58}, "d_band_centre_of_the_bonded_atoms_when_clean_eV": 0.62, "largest_move_of_a_slab_atom_Å": 0.19, "poses_and_their_eV_above_it_on_the_structures_mesh": [["Ta to 2 Si and 1 Ta; N to 1 Si (×2)", 0.0], ["Ta to 2 Si and 1 Ta; N to 1 Si (×2)", 0.12], ["Ta to 2 Si and 1 Ta; N to 1 Si (×2)", 0.15], ["Ta to 3 Si and 1 Ta; N to 1 Si (×2)", 0.44]], "structure_Å": "Ta1 0.00 0.00 2.01; C2 -1.48 2.82 2.52; H3 -1.63 2.59 3.59; H4 -1.54 3.91 2.37; H5 -2.30 2.37 1.93; N6 -0.17 2.31 2.06; C7 0.88 3.13 2.70; H8 0.77 3.11 3.80; H9 1.87 2.77 2.42; H10 0.78 4.18 2.37; C11 1.75 -2.84 2.57; H12 2.65 -2.39 2.14; H13 1.72 -2.66 3.66; H14 1.80 -3.93 2.39; N15 0.53 -2.29 1.93; C16 -0.62 -3.14 2.31; H17 -0.74 -3.12 3.41; H18 -0.44 -4.18 2.00; H19 -1.54 -2.79 1.84; C20 1.59 0.60 4.36; H21 0.57 0.93 4.59; H22 1.85 -0.23 5.04; H23 2.27 1.45 4.60; N24 1.75 0.21 2.96; C25 3.17 0.02 2.70; H26 3.33 -0.42 1.70; H27 3.62 -0.65 3.45; H28 3.71 0.98 2.73; C29 -1.31 -0.82 4.56; H30 -1.99 -1.67 4.73; H31 -1.51 -0.07 5.34; H32 -0.28 -1.19 4.68; N33 -1.54 -0.27 3.22; C34 -2.97 -0.02 3.04; H35 -3.53 -0.97 3.06; H36 -3.35 0.62 3.86; H37 -3.18 0.48 2.09; Ta(s) -0.83 -0.13 -0.74; Si(s) 0.65 -2.09 0.05; Si(s) 0.02 2.24 0.16"}, "run_times": ["a search for a fragment's poses with the learned potential PET-MAD (153 atoms): 1,347 s on 16 vCPUs (AMD EPYC).", "relaxations with a learned potential, and not DFT (153 atoms): 40 s on one shared H100.", "rev-vdW-DF2 relaxation of a slab, 5 runs (116 to 153 atoms): 125 to 3,421 s each on 16 vCPUs (AMD EPYC, Intel Xeon).", "rev-vdW-DF2 single point on a slab, with a search for lower electronic states, 3 runs (116 to 153 atoms): 76 to 375 s each on 16 vCPUs (AMD EPYC).", "r²SCAN+rVV10 single point on a slab, with a search for lower electronic states, 2 runs (116 to 153 atoms): 223 to 307 s each on 16 vCPUs (AMD EPYC).", "optB88-vdW single point on a slab, with a search for lower electronic states, 2 runs (116 to 153 atoms): 67 to 70 s each on 16 vCPUs (AMD EPYC).", "RPBE single point on a slab, with a search for lower electronic states, 2 runs (116 to 153 atoms): 66 to 95 s each on 16 vCPUs (AMD EPYC, Intel Xeon).", "rev-vdW-DF2 force constants of an adsorbate by finite differences in the DFT code, 7 runs (153 atoms): 1,088 to 7,897 s each on 16 vCPUs (AMD EPYC, Intel Xeon)."]}